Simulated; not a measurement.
{"step": "AlClI2* → AlClI* + I*", "face": "Al₃Ti(110)", "about": "Part of a network of reactions for the thermal atomic layer deposition of Al3Ti on itself. The slab was cut from the crystal at rev-vdW-DF2's lattice (a = 3.833, c = 8.610 Å), and is 8.1 Å thick, with its lowest 57% of atoms held and Al outermost. In rev-vdW-DF2 it had the lowest surface energy of 23 endings of 9 low-index faces that aren't polar, each in its smallest cell, at chemical potentials midway between those of the film's equilibria with its two neighbouring solids. In rev-vdW-DF2's tests of this slab with Cl, CO and an adatom, a finer k-mesh than the energies' moved an energy of adsorption by up to 0.03 eV (1.9%), a wider cell (where the site was the same) by 0.007 eV (0.5%), and more held layers by 0.07 eV (4.5%), where the percentages are of those energies' mean size.", "method": "Plane-wave PAW DFT in our DFT code. rev-vdW-DF2 made the structures and vibrations, from starts that learned potentials proposed, and r²SCAN+rVV10, optB88-vdW and RPBE are single points on those structures. optB88-vdW is close kin to rev-vdW-DF2, so their agreement shows little, and RPBE has no dispersion, so it binds large fragments too weakly. A star marks what is adsorbed. Each fragment is alone in its cell on a clean face, where a film that grows is crowded and rough. Energies are electronic, with no zero-point energy unless they say so. The slab is Al66Ti18, with its lowest 48 atoms held, in a cell of 1.40 nm² by 25 Å, with a dipole correction. Its k-mesh is 2×2 shifted for structures and 3×3 shifted for energies, which are extrapolated from a Gaussian smearing of 0.2 eV. Each energy had a search for lower electronic states. rev-vdW-DF2's also tested for a magnet, and the other methods have spin only where it found one. Wavenumbers are with the slab held still, so by the reduced mass the stretch of a bond to one of its atoms is too low, by up to about half where that atom is much the lighter. Reactants and products are each at their lowest found, and apart, from runs that aren't among those timed here. Free molecules and solids were relaxed in rev-vdW-DF2 too, in cells and meshes of their own, and each method has one cutoff for them and the slab. Atoms count as bonded within 1.22 times the sum of their covalent radii plus 0.1 Å, and hollows of different stacking aren't told apart.", "search": "The learned potential PET-MAD began 18 scans and 40 guesses with the bonds half made, and refined the lowest, which it also tried at 24 other places. Another learned potential climbed from 32 copies of the lowest tops. DFT tried 1 of the lowest paths, and a lower one may exist. Moves between sites and conformers are taken to be faster than the step. One calculator jumped between all these structures, which is the likely cause of any warning on its trajectory's energy.", "known_errors": ["Against 15 barriers of small molecules on Ru, Rh, Ir and NiAl, derived from measurements (three are those of functionals that match molecular beams, one of them RPBE), the mean absolute error was 0.41 eV (46% of the mean size) in rev-vdW-DF2, 0.50 (55%) in r²SCAN+rVV10, 0.35 (39%) in optB88-vdW and 0.16 (18%) in RPBE. On average rev-vdW-DF2 put the 7 from the gas 0.56 eV (77%) too low, the 5 splittings on the surface 0.29 eV (31%) too low and the 3 recombinations 0.28 eV (22%) too high. In rev-vdW-DF2, 29 differences between them of over 0.2 eV (0.87 on average) were 58% off, and 86% had the right sign. So rev-vdW-DF2 missed our pass mark (0.2 eV and 25%, with differences under 50% off and 85% right in sign). RPBE met it. Trends between faces are barely tested. No measured case had a halogen, a precursor or a large ligand, or was on Mo or a silicide.", "In all 26 whole reactions that were checked against tabulated enthalpies (of metal halides, carbonyls and RuO₄), all four methods put the way from the gaseous precursor to the film too far uphill, by a mean 1.6 to 1.9 eV a molecule (47% to 57% of the mean size). Their spread doesn't show this error, and how it's shared among the steps is unknown.", "A random 162 steps were searched again on PET-MAD alone, about three times as hard and from another seed. In rev-vdW-DF2 its top was over 0.1 eV lower (about 14% of a typical barrier) in 24, and that much higher in 11. Only 10 of the lower ones were converged saddles that lead to the products, and those were at most 0.5 eV lower.", "As a test of the program alone, VASP made r²SCAN+rVV10 single points on the same structures for 1099 steps of smaller fragments without spin. Its barriers differed from our DFT code's by a mean 0.004 eV (0.6% of their mean size), and by at most 0.03."], "outcome": "The top is a saddle that was converged on DFT's forces, with a negative curvature along its mode. DFT relaxations from its two sides gave the structures before and after it. Those could stop at 0.05 eV/Å, so either may be a shelf and no true minimum.", "top_above_the_reactants_eV": {"rev-vdW-DF2": 0.05, "r²SCAN+rVV10": 0.06, "optB88-vdW": 0.06, "RPBE": 0.05, "range": "0.01 eV, of values near zero (0.01 eV without RPBE)"}, "top_above_the_free_molecule_eV": {"rev-vdW-DF2": -2.28, "r²SCAN+rVV10": -2.33, "optB88-vdW": -2.23, "RPBE": -1.27, "range": "1.06 eV, 52% of their mean size (0.10 eV without RPBE)", "signs": "agree"}, "reaction_energy_eV": {"rev-vdW-DF2": 0.03, "r²SCAN+rVV10": 0.01, "optB88-vdW": 0.02, "RPBE": -0.08, "range": "0.11 eV, of values near zero (0.02 eV without RPBE)", "signs": "too near zero to tell"}, "rates": {"about": "By transition-state theory, at kT/h over the highest in free energy of the top and the two sides, with no tunnelling, diffusion or count of equivalent paths. Where two fragments meet, a constant is per site, and is to be multiplied by both coverages. The adsorbate's atoms vibrate harmonically on a rigid slab, with imaginary modes and those under 50 cm⁻¹ raised to that, which understates the entropy of what is loosely bound.", "°C": [200, 300, 400], "forward": {"rev-vdW-DF2_zero_point_change_to_the_top_eV": -0.01, "rev-vdW-DF2_prefactor_over_the_top_at_300_°C_per_s": "2.4e+12", "log10_rate_constant_per_s": {"rev-vdW-DF2": [11.9, 12.0, 12.1], "r²SCAN+rVV10": [11.8, 11.9, 12.0], "optB88-vdW": [11.8, 11.9, 12.0], "RPBE": [11.9, 12.0, 12.1], "range": [0.1, 0.1, 0.1], "range_without_RPBE": [0.1, 0.1, 0.1]}}, "backward": {"rev-vdW-DF2_zero_point_change_to_the_top_eV": 0.0, "rev-vdW-DF2_prefactor_over_the_top_at_300_°C_per_s": "1.1e+12", "log10_rate_constant_per_s": {"rev-vdW-DF2": [11.8, 11.9, 11.9], "r²SCAN+rVV10": [11.6, 11.6, 11.7], "optB88-vdW": [11.7, 11.8, 11.8], "RPBE": [10.7, 11.0, 11.1], "range": [1.1, 0.9, 0.8], "range_without_RPBE": [0.2, 0.3, 0.2]}}, "from_the_gas": {"about": "Of an ideal gas that is trapped at every collision, and then either leaves or takes this step, on 15 sites a nm².", "collisions_per_site_and_s_at_10_Pa": [4500.0, 4100.0, 3800.0], "log10_chance_per_collision": {"rev-vdW-DF2": [0.0, 0.0, 0.0], "r²SCAN+rVV10": [0.0, 0.0, 0.0], "optB88-vdW": [0.0, 0.0, 0.0], "RPBE": [0.0, 0.0, 0.0], "range": [0.0, 0.0, 0.0], "range_without_RPBE": [0.0, 0.0, 0.0]}}}, "in_rev-vdW-DF2": {"apart": {"AlClI2*": "Al to 4 Al and 1 Ti; Cl to 1 Al; I to 1 Al (×2)", "AlClI*": "Al to 4 Al and 1 Ti; Cl to 1 Al; I to 1 Al", "I*": "I to 2 Al"}, "along_the_path": {"before": {"eV_against_the_top_on_the_structures_mesh": -0.01, "parting_Al1–I3_Å": 2.82, "bonded": "Al to 4 Al and 1 Ti; Cl to 1 Al; I to 1 Al (×2)"}, "top": {"eV_against_the_top_on_the_structures_mesh": 0.0, "parting_Al1–I3_Å": 3.05, "bonded": "Al to 4 Al and 1 Ti; Cl to 1 Al; I to 2 Al; I to 1 Al"}, "after": {"eV_against_the_top_on_the_structures_mesh": -0.06, "parting_Al1–I3_Å": 3.79, "bonded": "Al to 4 Al and 1 Ti; Cl to 1 Al; I to 2 Al; I to 1 Al"}}, "at_the_top": {"bonds_to_the_slab_Å": {"Al1–Ti(s)": [2.62], "Al1–Al(s)": [2.83, 2.89, 2.91, 3.0], "Cl2–Al(s)": [2.54], "I3–Al(s)": [2.8, 3.18], "I4–Al(s)": [2.97]}, "own_bonds_Å": {"Al1–Cl2": 2.28, "Al1–I3": 3.05, "Al1–I4": 2.69}, "bader_charge_e": -1.27, "bader_charges_e": {"Al1": 0.93, "Cl2": -0.86, "I3": -0.65, "I4": -0.69}, "work_function_eV": {"clean": 4.3, "with_it": 4.61}, "d_band_centre_of_the_bonded_atoms_when_clean_eV": 1.23, "largest_move_of_a_slab_atom_Å": 0.11, "wavenumbers_cm-1": "20i 23 32 50 79 85 93 119 129 172 297 355", "structure_Å": "Al1 0.00 0.00 1.35; Cl2 -1.52 -1.27 2.49; I3 2.19 -1.72 2.60; I4 0.56 2.10 2.92; Ti(s) -0.09 0.06 -1.27; Al(s) 1.30 2.26 0.05; Al(s) -1.52 -2.11 0.09; Al(s) -1.48 2.20 -0.05; Al(s) 1.27 -2.13 -0.01; Al(s) 3.98 -2.08 0.00"}}, "notes": ["No barrier was sought between the gas and its adsorbed state."], "run_times": ["a search for a fragment's poses with the learned potential PET-MAD (88 atoms): 373 s on 16 vCPUs (AMD EPYC).", "a search for a step's saddles with the learned potential PET-MAD (88 atoms): 714 s on 16 vCPUs (AMD EPYC).", "rev-vdW-DF2 search for a saddle and its ends in our DFT code, with the learned potential PET-MAD choosing the steps (88 atoms): 208 s on 16 vCPUs (Intel Xeon).", "rev-vdW-DF2 relaxation of a slab in our DFT code (84 atoms): 22 s on 16 vCPUs (AMD EPYC).", "rev-vdW-DF2 single point on a slab in our DFT code, with a search for lower electronic states, 3 runs (84 to 88 atoms): 16 to 345 s each on 16 vCPUs (AMD EPYC).", "r²SCAN+rVV10 single point on a slab in our DFT code, with a search for lower electronic states, 2 runs (84 to 88 atoms): 87 to 230 s each on 16 vCPUs (AMD EPYC, Intel Xeon).", "optB88-vdW single point on a slab in our DFT code, with a search for lower electronic states, 2 runs (84 to 88 atoms): 23 to 49 s each on 16 vCPUs (AMD EPYC, Intel Xeon).", "RPBE single point on a slab in our DFT code, with a search for lower electronic states, 2 runs (84 to 88 atoms): 21 to 45 s each on 16 vCPUs (AMD EPYC, Intel Xeon).", "searches for saddles and their ends with a learned potential, and not DFT (88 atoms): 7 s on one shared H100.", "rev-vdW-DF2 force constants of an adsorbate by finite differences in our DFT code (88 atoms): 449 s on 16 vCPUs (AMD EPYC)."]}